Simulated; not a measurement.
{"formula": "SrZnF4", "space_group": "I4/mcm", "property": "elastic stiffness", "method": {"name": "r²SCAN, from the stresses under small strains with the atoms relaxed, at 0 K", "program": "dft", "known_error": "In our tests of r²SCAN on semiconductors and insulators without moments, the bulk modulus was typically 6% from the measured one (167 crystals), and the shear modulus 4%, mostly too high (57)."}, "notes": ["The remaining notes are on the crystal's structure and ground state.", "The gap of a halide in r²SCAN is typically 25 to 35% too narrow, by our tests."], "caution": "Some of these results are doubtful; see the notes after them.", "structure": {"cell": {"a": 5.607, "c": 10.841}, "sites": [["Sr", "4a", 0, 0, 0.25], ["Zn", "4d", 0, 0.5, 0], ["F", "16l", 0.1802, 0.6802, 0.1223]], "relaxed_in": "r²SCAN", "starting_structure": "a calculated one from the Open Quantum Materials Database"}, "values": {"bulk_modulus_GPa": null, "shear_modulus_GPa": null, "young_modulus_GPa": null, "poisson_ratio": null, "elastically_stable": null, "elastic_constants_GPa": null, "density_g_per_cm3": 4.46}, "ground_state": {"method": "r²SCAN", "program": "dft", "energy_above_hull_meV_per_atom": 59, "magnetic_order": "none"}, "notes_on_the_results": {"notes": ["A strain of about 1% moves atoms by up to 0.20 Å, too far for the stresses to be taken as linear in it, so there are no reliable elastic constants. The crystal is very soft along that motion, or unstable. Atoms of the site F move furthest, one of them roughly along [20−1], under the strain ε₂ = −1%, ε₅ = +1.5% (x along a and y in the plane of a and b).", "A linear fit to the stresses all the same gives, in GPa, C₁₁ = 90.9, C₁₂ = 33.0, C₁₃ = 50.3, C₃₃ = 145, C₄₄ = −60.9, C₆₆ = 34.8 (atoms relaxed under strains of about 1%, x along a and y in the plane of a and b). By those the crystal would be mechanically unstable, but such a fit can't show that it is. These numbers may be far off, and don't count as results.", "The remaining notes are on the crystal's structure and ground state.", "Another structure of this formula, one built by analogy with a form of BaZnF₄, in space group Cmc2_1, lies 44 meV per atom below the crystal.", "Another structure of this formula, a measured one (COD 1529059) in space group I4_1/a, lies 42 meV per atom below the crystal."]}, "run_times": {"this_property": ["r²SCAN relaxation in a fixed cell for the elastic constants, 4 runs (12 atoms, 5×5×5 k-mesh): from 5 s (3 steps) to 43 s (6 steps) on 16 vCPUs, summing to 64 s."]}}